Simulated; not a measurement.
{"formula": "Tm3Ni6Ga2", "space_group": "Im-3m", "property": "plasma frequency and Fermi velocity", "method": {"name": "r²SCAN", "program": "Our DFT code and BoltzTraP2 26.3.1", "known_error": "In our tests on 28 metals, its plasma frequencies missed the measured ones by 13% in the median and were mostly too high, most of all in the magnets Fe and FeSn, at 1.7 and 2.6 times the measured."}, "notes": ["BoltzTraP2 interpolated the bands from 413 irreducible k-points. The sums over the Fermi surface are at 300 K, without spin–orbit coupling. The plasma frequency is Drude's, unscreened. All electrons are taken to have one mean free path λ, which isn't calculated. Correlations that make electrons heavier are left out.", "The remaining notes are on the crystal's structure and ground state.", "Tm is calculated as trivalent, with its 4f electrons held in the core, so their moment and levels are left out. Its PAW file is pslibrary's, regenerated with an added f projector that was set by agreement with VASP."], "values": {"plasma_frequency_eV": 2.23, "rms_fermi_velocity_1e5_m_per_s": 2.3, "resistivity_times_mean_free_path_1e-16_ohm_m2": 26.0}, "structure": {"cell": {"a": 8.746}, "sites": [["Tm", "12e", 0.2932, 0, 0], ["Ni", "24h", 0, 0.3366, 0.3366], ["Ga", "8c", 0.25, 0.25, 0.25]], "relaxed_in": "r²SCAN", "starting_structure": "a calculated one from the Materials Project"}, "ground_state": {"method": "r²SCAN", "program": "our DFT code", "energy_above_hull_meV_per_atom": 0, "magnetic_order_without_4f_moments": "none"}, "notes_on_the_results": {"notes": ["On their own k-mesh, these sums have 0.55 states per eV and atom at the Fermi level."]}, "run_times": {"this_property": ["Our DFT code, r²SCAN single point with band energies, 9 runs (22 atoms, 6×6×6 k-mesh): from 11 s (bands at 16 k-points) to 63 s (bands at 320 k-points) on 16 vCPUs (AMD EPYC), summing to 5.3 min.", "BoltzTraP2, band interpolation and Boltzmann transport, 5 runs (22 atoms, 11 bands): from 4 s (35 irreducible k-points) to 12 s (413 irreducible k-points) on 4 vCPUs, summing to 34 s.", "Together these used 87 vCPU-minutes."]}}